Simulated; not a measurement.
{"formula": "BaBiBO4", "space_group": "P2_1/m", "property": "phonon spectrum", "method": {"name": "harmonic phonons by finite displacements in r²SCAN", "program": "The DFT code for the forces and phonopy 4.13 for the interpolation, with our own scripts for the force constants and sums", "known_error": "In our tests of r²SCAN on insulators without moments, the highest optical frequency at Γ, without any longitudinal shift, was typically 1.3% from the measured one (91 crystals) and the entropy at 298 K 1.2% (62), with nine in ten within about 6 and 4%, but one soft polar mode was 30% too low."}, "notes": ["The force constants are from frozen waves at 8 distinct wavevectors, on a superlattice that is at least 10 Å across.", "The LO–TO splitting is from Born charges and ε∞ found by perturbation theory with r²SCAN.", "The optical frequencies at Γ are without the shift of the longitudinal modes.", "The sums over the modes are given whether or not the crystal survives to each temperature, and leave out anharmonicity and thermal expansion.", "An instability between the calculated wavevectors could be missed, as could a weak one to a uniform strain.", "The Debye temperature is that of a Debye spectrum with the same mean frequency, and can lie far from the usual one, which rests on the sound waves.", "The dispersion's lines are in the reciprocal axes of the conventional cell, and run from Γ up to the wave that doubles the primitive cell. A point with * is interpolated, which is least sure for the lowest branches, and can make a real mode imaginary. At ζ = 0 the longitudinal modes have their shift for that direction.", "Wavevectors q are in the reciprocal axes of the conventional cell.", "The vibrations are calculated without spin–orbit coupling, which can shift them with such heavy atoms.", "The remaining notes are on the crystal's structure and ground state.", "With spin–orbit coupling a gap in r²SCAN is usually too narrow, so it needn't be nearer the real one than the gap without."], "caution": "The crystal's structure or ground state is in some doubt; see the notes after the results.", "values": {"has_imaginary_modes": false, "highest_frequency_cm-1": 991, "optical_frequencies_at_gamma_cm-1": [54, 55, 66, 91, 94, 114, 115, 119, 147, 150, 199, 208, 212, 217, 249, 257, 276, 322, 337, 339, 352, 444, 460, 476, 501, 555, 572, 590, 596, 598, 620, 761, 766, 819, 850, 890, 895, 901, 925], "highest_longitudinal_frequency_at_gamma_cm-1": 991, "frequencies_at_zone_boundary_cm-1": {"q = (1/2, 0, 1/2)": [26, 41, 46, 65, 69, 69, 90, 97, 108, 109, 125, 138, 147, 198, 199, 216, 217, 256, 261, 303, 325, 336, 349, 355, 440, 463, 479, 493, 555, 572, 589, 603, 613, 624, 765, 766, 827, 837, 890, 896, 909, 975], "q = (1/2, 0, 0)": [35, 38, 53, 55, 58, 68, 79, 99, 108, 123, 125, 136, 154, 204, 207, 210, 238, 254, 262, 274, 330, 330, 355, 358, 449, 457, 494, 499, 555, 572, 582, 603, 606, 618, 766, 778, 826, 840, 893, 893, 927, 962], "q = (0, 1/2, 1/2)": [38, 38, 77, 77, 84, 84, 101, 101, 121, 121, 131, 131, 194, 194, 215, 215, 235, 235, 246, 246, 341, 341, 356, 356, 457, 457, 530, 530, 569, 569, 592, 592, 600, 600, 761, 761, 832, 832, 890, 890, 954, 954], "q = (0, 0, 1/2)": [40, 43, 44, 45, 76, 78, 83, 85, 102, 112, 132, 140, 150, 190, 200, 222, 254, 257, 287, 289, 326, 334, 362, 366, 452, 454, 492, 495, 556, 572, 589, 594, 602, 610, 763, 776, 855, 869, 886, 899, 906, 918], "q = (1/2, 1/2, 0)": [47, 47, 55, 55, 71, 71, 84, 84, 128, 128, 141, 141, 199, 199, 210, 210, 236, 236, 244, 244, 343, 343, 362, 362, 463, 463, 507, 507, 568, 568, 597, 597, 607, 607, 762, 762, 826, 826, 897, 897, 961, 961], "q = (1/2, 1/2, 1/2)": [48, 48, 70, 70, 87, 87, 94, 94, 114, 114, 140, 140, 199, 199, 206, 206, 235, 235, 243, 243, 335, 335, 362, 362, 463, 463, 508, 508, 568, 568, 603, 603, 607, 607, 760, 760, 829, 829, 904, 904, 950, 950], "q = (0, 1/2, 0)": [61, 61, 65, 65, 71, 71, 100, 100, 114, 114, 138, 138, 197, 197, 209, 209, 229, 229, 256, 256, 338, 338, 355, 355, 462, 462, 520, 520, 568, 568, 591, 591, 611, 611, 759, 759, 830, 830, 888, 888, 963, 963]}, "dispersion_cm-1": {"(ζ, 0, 0)": {"ζ = 0": [0, 0, 0, 54, 55, 66, 94, 94, 114, 115, 119, 150, 154, 199, 208, 217, 217, 257, 276, 290, 322, 339, 352, 380, 444, 460, 476, 503, 555, 572, 590, 596, 603, 621, 761, 779, 821, 850, 890, 895, 901, 982], "ζ = 1/4*": [24, 29, 42, 54, 55, 65, 87, 99, 106, 121, 123, 144, 154, 200, 202, 215, 225, 255, 273, 285, 325, 336, 354, 368, 446, 459, 484, 502, 555, 572, 584, 600, 610, 615, 763, 778, 822, 847, 891, 895, 912, 974], "ζ = 1/2": [35, 38, 53, 55, 58, 68, 79, 99, 108, 123, 125, 136, 154, 204, 207, 210, 238, 254, 262, 274, 330, 330, 355, 358, 449, 457, 494, 499, 555, 572, 582, 603, 606, 618, 766, 778, 826, 840, 893, 893, 927, 962]}, "(0, ζ, 0)": {"ζ = 0": [0, 0, 0, 55, 66, 68, 91, 94, 114, 115, 147, 150, 197, 199, 208, 212, 217, 249, 257, 276, 337, 339, 352, 361, 460, 476, 479, 501, 555, 572, 590, 596, 598, 620, 761, 766, 819, 850, 890, 901, 925, 989], "ζ = 1/4*": [30, 36, 59, 64, 65, 82, 93, 97, 103, 116, 144, 144, 198, 202, 207, 208, 221, 239, 261, 267, 335, 336, 342, 372, 462, 462, 504, 510, 561, 573, 588, 597, 603, 614, 759, 764, 821, 843, 893, 895, 934, 983], "ζ = 1/2": [61, 61, 65, 65, 71, 71, 100, 100, 114, 114, 138, 138, 197, 197, 209, 209, 229, 229, 256, 256, 338, 338, 355, 355, 462, 462, 520, 520, 568, 568, 591, 591, 611, 611, 759, 759, 830, 830, 888, 888, 963, 963]}, "(0, 0, ζ)": {"ζ = 0": [0, 0, 0, 54, 55, 66, 91, 94, 114, 115, 119, 150, 167, 199, 208, 217, 249, 257, 276, 299, 322, 339, 352, 375, 444, 460, 476, 501, 555, 572, 590, 596, 599, 622, 761, 775, 850, 871, 890, 895, 901, 925], "ζ = 1/4*": [22, 25, 42, 50, 61, 69, 88, 98, 98, 114, 128, 146, 159, 194, 204, 220, 252, 257, 280, 295, 324, 337, 356, 372, 447, 458, 482, 499, 555, 572, 589, 595, 600, 617, 762, 775, 853, 870, 888, 898, 903, 922], "ζ = 1/2": [40, 43, 44, 45, 76, 78, 83, 85, 102, 112, 132, 140, 150, 190, 200, 222, 254, 257, 287, 289, 326, 334, 362, 366, 452, 454, 492, 495, 556, 572, 589, 594, 602, 610, 763, 776, 855, 869, 886, 899, 906, 918]}}, "density_of_states": {"bin_width_cm-1": 50, "percent_of_modes": [5, 14, 10, 4, 11, 5, 6, 4, 0, 6, 3, 9, 6, 0, 0, 5, 5, 4, 4, 2]}, "mean_frequency_cm-1": 394, "mean_frequency_by_element_cm-1": {"Ba": 105, "Bi": 106, "B": 777, "O": 443}, "debye_temperature_of_the_mean_frequency_K": 757, "widest_gap_cm-1": 132, "branch_groups": [{"branches": 24, "range_cm-1": [0, 387], "kinetic_energy_percent": {"O": 47, "Ba": 25, "Bi": 25}}, {"branches": 4, "range_cm-1": [440, 531], "kinetic_energy_percent": {"O": 97}}, {"branches": 6, "range_cm-1": [555, 624], "kinetic_energy_percent": {"O": 97}}, {"branches": 2, "range_cm-1": [756, 782], "kinetic_energy_percent": {"O": 87, "B": 12}}, {"branches": 2, "range_cm-1": [819, 871], "kinetic_energy_percent": {"B": 68, "O": 32}}, {"branches": 4, "range_cm-1": [886, 991], "kinetic_energy_percent": {"B": 82, "O": 18}}], "zero_point_energy_meV_per_atom": 73.4, "vibrational_free_energy_meV_per_atom": {"50 K": 73, "100 K": 70, "200 K": 58, "298 K": 38, "600 K": -55, "1000 K": -233}, "vibrational_entropy_J_per_K_mol_atoms": {"50 K": 3.0, "100 K": 7.7, "200 K": 15.7, "298 K": 22.2, "600 K": 36.5, "1000 K": 48.5}, "isochoric_heat_capacity_J_per_K_mol_atoms": {"50 K": 4.8, "100 K": 8.9, "200 K": 14.5, "298 K": 18.0, "600 K": 22.5, "1000 K": 24.0}, "isochoric_specific_heat_at_298_K_J_per_g_K": 0.299, "mean_on_site_force_constant_N_per_m": {"Ba": 109, "Bi": 245, "B": 422, "O": 227}, "rms_displacement_along_one_axis_at_298_K_Å": {"Ba": 0.097, "Bi": 0.1, "B": 0.096, "O": 0.106}, "rms_displacement_along_one_axis_at_0_K_Å": {"Ba": 0.038, "Bi": 0.034, "B": 0.054, "O": 0.059}, "rms_displacement_by_axis_at_298_K_Å": {"Ba": {"a": 0.099, "b": 0.09, "c": 0.095}, "Bi": {"a": 0.096, "b": 0.115, "c": 0.084}, "B": {"a": 0.102, "b": 0.082, "c": 0.102}, "O": {"a": 0.111, "b": 0.102, "c": 0.108}}}, "structure": {"cell": {"a": 5.831, "b": 5.291, "c": 7.359, "beta": 112.97}, "sites": [["Ba", "2e", 0.2058, 0.25, 0.4595], ["Bi", "2e", 0.2712, 0.25, 1.0064], ["B", "2e", 0.7541, 0.25, 0.7962], ["O", "2e", 0.9109, 0.25, 0.0194], ["O", "2e", 0.921, 0.25, 0.6873], ["O", "4f", 0.4053, 0.522, 0.2509]], "relaxed_in": "r²SCAN", "starting_structure": "a calculated one from the Alexandria database"}, "ground_state": {"method": "r²SCAN", "program": "dft", "energy_above_hull_meV_per_atom": 79, "magnetic_order": "none"}, "notes_on_the_results": {"notes": ["The zone's boundary is listed only where a wave doubles the cell. The softest mode there has 48% of its kinetic energy on Bi, 34% on Ba and 16% on O.", "The remaining notes are on the crystal's structure and ground state.", "The crystal lies 79 meV per atom above another structure of this formula, one from the Materials Project in space group Pnma.", "Without spin–orbit coupling, a wide gap in r²SCAN of an oxide of Bi is typically within about 10% of the measured edge of absorption."]}, "run_times": {"this_property": ["r²SCAN single point, 27 runs (14 atoms, 96 k-points): 27 to 47 s each on 4 vCPUs (Intel Xeon), summing to 18 min.", "r²SCAN single point, 83 runs (28 atoms, 48 k-points): 9 to 37 s each on 16 vCPUs, summing to 29 min.", "r²SCAN DFPT permittivity and Born charges with their ground state (14 atoms, 48 k-points, further k-points of its own for the field's response): 19 s on 16 vCPUs (Intel Xeon).", "phonopy, phonon spectrum and thermal properties from given force constants (14 atoms): 3 s on 4 vCPUs (AMD EPYC).", "phonopy, phonon density of states from given force constants (14 atoms): 2 s on 4 vCPUs (AMD EPYC).", "phonopy, phonon dispersion from given force constants (14 atoms): 2 s on 4 vCPUs (AMD EPYC).", "Together these used 9.0 vCPU-hours."]}}